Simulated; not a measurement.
{"formula": "La9YSn2", "space_group": "P4/mmm", "property": "orbital make-up of the electronic states", "method": {"name": "r²SCAN, with Löwdin's projections of the states", "program": "our DFT code", "known_error": "In our tests on 61 crystals, our DFT code and VASP agreed within 0.05 eV on a centre and 1 point on a share nine times in ten, but another choice of orbitals often changes a share by 10 to 60% of itself, and typically moves a centre by 0.1 eV, or by 0.3 for an early metal's d and 0.7 for a metal's p."}, "notes": ["Our DFT code projects the states on free atoms' orbitals, made orthogonal by Löwdin's method, and our own script averages over energy, so counts and shares are approximate.", "The values leave out spin–orbit coupling."], "caution": "The crystal's structure or ground state is in some doubt; see the notes after the results.", "values": {"filled_shells": null, "shares_at_the_fermi_level_percent": null}, "structure": {"cell": {"a": 5.108, "c": 15.56}, "sites": [["La", "1a", 0, 0, 0], ["La", "2e", 0, 0.5, 0.5], ["La", "2g", 0, 0, 0.3404], ["La", "4i", 0, 0.5, 0.1767], ["Y", "1c", 0.5, 0.5, 0], ["Sn", "2h", 0.5, 0.5, 0.3394]], "relaxed_in": "r²SCAN", "starting_structure": "a calculated one from the Alexandria database"}, "ground_state": {"method": "r²SCAN", "program": "our DFT code", "energy_above_hull_meV_per_atom": 35, "magnetic_order": "antiferromagnetic"}, "notes_on_the_results": {"notes": ["A run for this analysis departs from the ground state's: a moment differs by 0.29 μB. So one of the two isn't converged, or they are in different states. For that reason its figures, which follow, don't count as the crystal's values. Filled states per atom, of the shells that this analysis covers, with their centre, and in brackets their mean energies around the 10% and the 90% mark: La 5d, 2.3 electrons at −1.08 eV (−2.88 to −0.19); La 4f, 0.1 electrons at −0.77 eV (−2.00 to −0.08); Y 4d, 1.8 electrons at −0.75 eV (−1.63 to −0.16); Sn 5s, 1.4 electrons at −7.09 eV (−7.32 to −6.74); Sn 5p, 2.8 electrons at −1.88 eV (−2.63 to −0.99). Energies are from the Fermi level, and states are counted down to −12 eV, or −17 for La 5d, Y 4d, Sn 5s and Sn 5p. A shell may have gaps between its marks, and a little weight in a distant band can pull either one far out. The d shells of La and Y are wide enough to take in part of their neighbours' states, so their counts can be too high. The f shell of La is empty in the free atom, so what is counted in it is mixed in from other states, and depends much on the projection.", "A run for this analysis departs from the ground state's: a moment differs by 0.29 μB. So one of the two isn't converged, or they are in different states. For that reason its figures, which follow, don't count as the crystal's values. States at the Fermi level, per eV and per atom of each element: La 5d 1.069, La 4f 0.115, Y 4d 0.992, Sn 5s 0.019 and Sn 5p 0.258. So the states there are 72% La 5d, 8% La 4f, 7% Y 4d, 4% Sn 5p and 8% in other orbitals. The d shells of La and Y are wide enough to take in part of their neighbours' states, so their shares can be too high. The f shell of La is empty in the free atom, so its share depends much on the projection. All the states, of both spins, per eV and atom: 1.107 at the Fermi level. Below it they average 1.193 over 0.3 eV and 1.092 over 1.5 eV, and above it 1.317 and 1.517. Within 1.5 eV of the Fermi level, and averaged over about 0.1 eV, that density is highest (1.88) at +0.90 eV. It is lowest (0.78) at −1.35 eV.", "The remaining notes are on the crystal's structure and ground state.", "DFT often gives a metal weak moments that the real one lacks, so this one's may not be real."]}, "run_times": {"this_property": ["Our DFT code, r²SCAN single point with density of states, 4 runs (24 atoms, 10×10×10 k-mesh for the density of states, spin-polarised): from 4.7 min (5×5×5 k-mesh) to 19 min (8×8×8 k-mesh) on 16 vCPUs (AMD EPYC), summing to 42 min."]}}